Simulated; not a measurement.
{"property": "formation energy and charge levels of a defect in a 2D semiconductor or insulator", "host": "monolayer MoS₂ (2H)", "formula": "MoS2", "defect": "an adatom of Be", "symbol": "Be_ad", "series": ["Adatoms on monolayer MoS₂, with what is put in changing", "Monolayers with Be as an adatom, with the host changing"], "method": "Plane-wave PAW DFT in our DFT code, on a free-standing monolayer that repeats only in its plane, with no symmetry and no vibrations. r²SCAN+rVV10 made 110 rough relaxations in a cell of 48 sites at one k-point, from different sites, remade bonds, random moves and net spins, and from the lowest neutral shapes among 120 relaxations in a learned potential. The search had no starts from the learned potential PET-MAD. In 3,051 other cases its starts gave a neutral form over 0.1 eV (4% of a typical gap) below the other first starts' in 1.0%, and such a form of another defect in 2.4%. That test covered only neutral states. r²SCAN+rVV10 relaxed the lowest few at each charge in the main cell of 108 sites at Γ, and HSE06, which has no dispersion here, relaxed the lowest few of those, and each charge's shape at the next. r²SCAN+rVV10 also tried HSE06's lowest. rev-vdW-DF2 relaxed only r²SCAN+rVV10's lowest, or failing that HSE06's. Each of these three functionals has its own lattice, which is held. Forces were brought under 0.025 eV/Å. The charges from −2 to +2 were tried. The screened hybrid is a single point on HSE06's structure. It is r²SCAN with a share of exact exchange that follows the sheet's calculated screening, from 6% at short range to 100% at long range. Spin–orbit coupling is only in the values that name it, which are single points with any moment along the normal. Each listed charge's lowest state in the main cell was tested by our DFT code's search for lower electronic states. A charged cell is corrected to a lone defect by our own form of the dielectric-slab correction (after Komsa and others, Phys. Rev. X 4, 031044), with r²SCAN+rVV10's static polarisabilities and the far atoms' potentials.", "lab_check_and_known_error": "This kind missed its lab check for levels, sites and ionisation energies, and passed it for the type of doping. The levels were measured by tunnelling in Mo and W dichalcogenides on substrates, while these sheets are free, and are themselves uncertain by 0.1 to 0.35 eV. With spin–orbit shifts added, HSE06's one-electron levels missed 21 measured depths by 0.30 eV on average (14% of the gap, against a mark of 10%), mostly by being shallower, and ordered 87% of clearly different pairs rightly. Its charge transition levels missed 12 by 0.29 eV (15%), the screened hybrid's by 0.27 (14%), and both ordered only 55% rightly. HSE06 had the measured type of doping in 24 of 26 cases, and the site, shape or spin in 10 of 14, some of them measured on thicker crystals, and two hosts' ionisation energies missed by 3% on average. Before doubtful measurements were set aside those were 25 of 29, 10 of 15 and, for three hosts, 6%. No formation energy was checked against a measurement. In r²SCAN+rVV10, and mostly in Mo and W dichalcogenides, a cell about twice as large moved formation energies and levels by 0.02 eV on average (under 1% of the mean energy or gap), though a shallow carrier's can move by 0.2. In that functional VASP repeated 49 formation energies to 0.02 eV on average (0.7% of their mean size), and 99 levels to under 0.01 eV (0.3% of the gap). In 59 cases from across this kind, a search with three times the starts found an HSE06 state that was over 0.1 eV lower (4% of a typical gap) at 10 of 195 charges, by up to 0.85 eV, though at none in a Mo or W dichalcogenide.", "definitions": "A defect counts as named while its guests stay near their sites and no other atom leaves its own by most of a bond. Other defects of the same atoms, such as swaps, weren't searched in full. Charge transition levels are thermodynamic, between the lowest shapes and spins found at each charge, and include the weakly screened energy of charging a sheet in vacuum. Of the band gaps, only the screened hybrid's and G₀W₀'s have that energy too, so a level just beyond another method's edge (a negative depth) can be inside a free sheet's gap. The screened hybrid's depths can be a few tenths of an eV too large, as its gap is mostly wider than G₀W₀'s and lacks spin–orbit coupling. A substrate or a dielectric would narrow the gap, and make donors and acceptors shallower. A carrier spreads over the cell if its mean weight on the outer half of the atoms is over 60% of that on all. A charge that is only such a carrier isn't counted, and a method that doesn't hold a charge has no value for its levels. A defect that is positive at mid-gap acts as a donor, and one that is negative as an acceptor, while a neutral one may still be a deep trap. There two charges are given where a level lies within 0.1 eV, and a neutral defect's spread carrier counts as given up. The screening length is 2π times the in-plane polarisability. One-electron levels are Kohn–Sham eigenvalues above that method's valence band, aligned by the far atoms with no charge correction. They're among the ten bands on either side of the last filled one, less those that spread over the cell. Without spin or spin–orbit coupling each holds two electrons. HSE06's solid reservoirs have r²SCAN+rVV10's cells, which are scaled to its own minimum unless they hold layers, chains or molecules. In a limit that is rich in one of the host's elements, the monolayer sets the other's, and no further compound is considered. A method in which the monolayer is unstable against its elements has no such limits. Heights count from the bent sheet, and nearest atoms are in Å from the defect's middle, with z along the normal. Moments are Hirshfeld's. A small v is a vacancy.", "notes": ["Be_ad(-1) has another spin within 0.05 eV in HSE06, so its spin is undecided.", "At the charge -2, HSE06 didn't hold a further electron at the defect."], "host_values": {"lattice_constants_Å": {"HSE06": [3.15], "r²SCAN+rVV10": [3.172], "rev-vdW-DF2": [3.17]}, "bonds_in_HSE06_Å": {"Mo–S": [2.39]}, "band_gap_eV": {"HSE06": 2.22, "screened hybrid": 2.75, "r²SCAN+rVV10": 1.77, "rev-vdW-DF2": 1.73, "r²SCAN+rVV10 with spin–orbit coupling": 1.73, "G₀W₀ from r²SCAN, on HSE06's structure": 2.49}, "valence_band_from_the_vacuum_eV": {"HSE06": -6.38, "screened hybrid": -6.66, "r²SCAN+rVV10": -6.16, "rev-vdW-DF2": -6.16, "r²SCAN+rVV10 with spin–orbit coupling": -6.12}, "static_screening_length_in_r²SCAN+rVV10_Å": 42.2, "formation_energy_eV_per_formula_unit": {"HSE06": -2.92, "r²SCAN+rVV10": -2.78, "rev-vdW-DF2": -2.68}}, "formation_energy_when_neutral_eV": {"from hcp Be": {"HSE06": 2.23, "r²SCAN+rVV10": 2.24, "rev-vdW-DF2": 2.18}}, "energy_released_as_the_free_neutral_atom_joins_the_sheet_eV": {"HSE06": 1.47, "r²SCAN+rVV10": 1.64, "rev-vdW-DF2": 1.44}, "charge_with_the_Fermi_level_at_mid_gap": {"HSE06": "+1", "screened hybrid": "+1", "r²SCAN+rVV10": "+1", "rev-vdW-DF2": "+1"}, "charges_stable_within_the_gap": {"HSE06": [2, 1, 0], "screened hybrid": [2, 1, 0]}, "charge_transition_levels": [{"transition": "(+2/+1)", "from_the_vacuum_eV": {"HSE06": -6.05, "screened hybrid": -6.12, "r²SCAN+rVV10": -6.16, "rev-vdW-DF2": -6.22, "r²SCAN+rVV10 with spin–orbit coupling": -6.16}, "above_the_valence_band_eV": {"HSE06": 0.32, "screened hybrid": 0.54, "r²SCAN+rVV10": 0.0, "rev-vdW-DF2": -0.06, "r²SCAN+rVV10 with spin–orbit coupling": -0.03}, "below_the_conduction_band_eV": {"HSE06": 1.9, "screened hybrid": 2.21, "r²SCAN+rVV10": 1.76, "rev-vdW-DF2": 1.79, "r²SCAN+rVV10 with spin–orbit coupling": 1.76}}, {"transition": "(+1/0)", "from_the_vacuum_eV": {"HSE06": -5.1, "screened hybrid": -5.01, "r²SCAN+rVV10": -5.01, "rev-vdW-DF2": -5.1, "r²SCAN+rVV10 with spin–orbit coupling": -5.01}, "above_the_valence_band_eV": {"HSE06": 1.28, "screened hybrid": 1.65, "r²SCAN+rVV10": 1.15, "rev-vdW-DF2": 1.06, "r²SCAN+rVV10 with spin–orbit coupling": 1.11}, "below_the_conduction_band_eV": {"HSE06": 0.94, "screened hybrid": 1.1, "r²SCAN+rVV10": 0.62, "rev-vdW-DF2": 0.67, "r²SCAN+rVV10 with spin–orbit coupling": 0.62}}, {"transition": "(0/-1)", "caution": "Some of these results are doubtful; see the notes after them.", "from_the_vacuum_eV": {"HSE06": -3.75, "screened hybrid": -3.81, "r²SCAN+rVV10": -3.91, "rev-vdW-DF2": -3.85, "r²SCAN+rVV10 with spin–orbit coupling": -3.91}, "above_the_valence_band_eV": {"HSE06": 2.63, "screened hybrid": 2.85, "r²SCAN+rVV10": 2.25, "rev-vdW-DF2": 2.31, "r²SCAN+rVV10 with spin–orbit coupling": 2.21}, "below_the_conduction_band_eV": {"HSE06": -0.4, "screened hybrid": -0.09, "r²SCAN+rVV10": -0.48, "rev-vdW-DF2": -0.59, "r²SCAN+rVV10 with spin–orbit coupling": -0.48}, "notes_on_the_results": {"caution": ["At the charge -1 the carrier is lower when spread over the cell in HSE06 and r²SCAN+rVV10, where a higher state that holds it is counted."]}}], "agreement_of_the_methods": "HSE06, r²SCAN+rVV10 and rev-vdW-DF2 agree on the sign of the formation energy from the elements, and span 0.06 eV, or 3% of the largest. HSE06, screened hybrid, r²SCAN+rVV10 and rev-vdW-DF2 agree on its charge at mid-gap. From the vacuum, the 4 functionals' (+2/+1) levels span 0.17 eV, or 8% of HSE06's gap. From the vacuum, the 4 functionals' (+1/0) levels span 0.09 eV, or 4% of HSE06's gap. From the vacuum, the 4 functionals' (0/-1) levels span 0.16 eV, or 7% of HSE06's gap.", "states": [{"charge": 2, "method": "HSE06", "net_spin_μB": 0, "structure": "One Be lies 0.81 Å beyond the sheet's outer plane of atoms, in line with a site of Mo along the normal, with 3 S at 2.00 Å and 1 Mo at 2.40 Å.", "Bader_charges_e": ["Be +1.64"], "one_electron_levels_in_the_gap_eV": {"HSE06": ["1.59: empty, 48% on Mo, 33% on S, 20% on Be", "2.15 (×2): empty, 59% on Mo, 37% on S"], "r²SCAN+rVV10 with spin–orbit coupling": ["1.12 (×2): empty", "1.56 (×4): empty"]}, "charge_correction_eV": 3.2, "nearest_atoms": ["Be 0.00 0.00 2.39", "S 1.60 -0.92 1.61", "S -1.60 -0.92 1.61", "S 0.00 1.85 1.61", "Mo 0.00 0.00 -0.01"], "next_states_found": [{"higher_by_eV": {"HSE06": 0.06}, "net_spin_μB": 0, "structure": "One Be lies 0.39 Å beyond the sheet's outer plane of atoms, in a hollow, with 3 S at 1.95 Å and 3 Mo at 2.65 Å."}]}, {"charge": 1, "method": "HSE06", "net_spin_μB": 1, "structure": "One Be lies 0.82 Å beyond the sheet's outer plane of atoms, in line with a site of Mo along the normal, with 3 S at 2.01 Å and 1 Mo at 2.39 Å.", "largest_moments_μB": ["Mo 0.20", "Be 0.20", "Mo 0.05", "Mo 0.05", "Mo 0.05", "Mo 0.05", "Mo 0.05"], "Bader_charges_e": ["Be +1.52"], "one_electron_levels_in_the_gap_eV": {"HSE06": ["1.26: up, filled, 48% on Mo, 32% on S, 21% on Be", "2.04: down, empty, 57% on Mo, 30% on S, 13% on Be"], "r²SCAN+rVV10 with spin–orbit coupling": ["1.06: filled", "1.57: empty", "1.72: empty"]}, "charge_correction_eV": 0.81, "nearest_atoms": ["Be 0.00 0.00 2.41", "S 0.00 1.86 1.64", "S 1.61 -0.93 1.64", "S -1.61 -0.93 1.64", "Mo 0.00 0.00 0.02"]}, {"charge": 0, "method": "HSE06", "net_spin_μB": 0, "structure": "One Be lies 0.40 Å beyond the sheet's outer plane of atoms, in a hollow, with 3 S at 1.92 and 2.07 (×2) Å and 1 Mo at 2.27 Å. Of the host's atoms, these have drawn apart: Mo–S from 2.39 to 3.36 Å.", "Bader_charges_e": ["Be +1.62"], "one_electron_levels_in_the_gap_eV": {"HSE06": ["0.74: filled, 57% on Mo, 34% on S, 9% on Be"], "r²SCAN+rVV10 with spin–orbit coupling": ["0.81 (×2): filled"]}, "nearest_atoms": ["Be 0.00 0.00 1.98", "S -1.66 -0.96 2.09", "S 0.33 1.98 1.49", "S 1.88 -0.71 1.49", "Mo 0.44 0.26 -0.23", "Mo -2.83 0.16 0.14", "Mo -1.28 -2.53 0.14", "S -2.83 2.03 1.60", "S 0.35 -3.46 1.60"], "next_states_found": [{"higher_by_eV": {"HSE06": 0.22}, "net_spin_μB": 0, "structure": "One Be lies 0.77 Å beyond the sheet's outer plane of atoms, in line with a site of Mo along the normal, with 3 S at 2.00 Å and 1 Mo at 2.33 Å."}, {"higher_by_eV": {"HSE06": 0.24}, "net_spin_μB": 2, "structure": "One Be lies 0.68 Å beyond the sheet's outer plane of atoms, in line with a site of Mo along the normal, with 3 S at 1.98 (×2) and 2.03 Å and 1 Mo at 2.36 Å."}]}, {"charge": -1, "method": "HSE06", "net_spin_μB": 3, "structure": "One Be lies 0.40 Å beyond the sheet's outer plane of atoms, in a hollow, with 3 S at 1.93 Å and 3 Mo at 2.67 Å.", "largest_moments_μB": ["Mo 0.53", "Mo 0.53", "Mo 0.53", "Mo 0.33", "Mo 0.33", "Mo 0.33", "Be 0.14"], "Bader_charges_e": ["Be +1.59"], "one_electron_levels_in_the_gap_eV": {"HSE06": ["1.35: up, filled, 52% on Mo, 33% on S, 14% on Be", "1.53 (×2): up, filled, 67% on Mo, 30% on S"], "r²SCAN+rVV10 with spin–orbit coupling": ["1.33: filled", "1.50 (×2): filled"]}, "charge_correction_eV": 0.73, "nearest_atoms": ["Be 0.00 0.00 2.06", "S 1.66 0.96 1.81", "S -1.66 0.96 1.81", "S 0.00 -1.91 1.81", "Mo -1.61 -0.93 0.15", "Mo 1.61 -0.93 0.15", "Mo 0.00 1.86 0.15"], "next_states_found": [{"higher_by_eV": {"HSE06": 0.0}, "net_spin_μB": 1, "structure": "One Be lies 0.22 Å beyond the sheet's outer plane of atoms, in a hollow, with 3 S at 1.92, 2.01 and 2.05 Å and 3 Mo at 2.46, 2.51 and 2.85 Å. Of the host's atoms, these have drawn apart: Mo–S from 2.39 to 3.29 Å."}, {"higher_by_eV": {"HSE06": 0.02}, "net_spin_μB": 1, "structure": "One Be lies 0.42 Å beyond the sheet's outer plane of atoms, in a hollow, with 3 S at 1.92 Å and 3 Mo at 2.66 and 2.69 (×2) Å. Its moments are opposed (a broken-symmetry state), so this isn't a true gap between multiplets."}]}], "lowest_neutral_shapes_of_the_search": [{"method": "r²SCAN+rVV10, roughly, in the small cell", "above_the_lowest_eV": 0.0, "net_spin_μB": 0, "structure": "One Be lies 0.41 Å beyond the sheet's outer plane of atoms, in a hollow, with 3 S at 1.92 and 2.07 (×2) Å and 1 Mo at 2.29 Å. Of the host's atoms, these have drawn apart: Mo–S from 2.40 to 3.38 Å."}, {"method": "r²SCAN+rVV10, roughly, in the small cell", "above_the_lowest_eV": 0.12, "net_spin_μB": 0, "structure": "One Be lies 0.81 Å beyond the sheet's outer plane of atoms, in line with a site of Mo along the normal, with 3 S at 2.01 Å and 1 Mo at 2.38 Å."}, {"method": "r²SCAN+rVV10, roughly, in the small cell", "above_the_lowest_eV": 0.31, "net_spin_μB": 0, "structure": "One Be lies 0.16 Å beyond the sheet's outer plane of atoms, in a hollow, with 3 S at 1.91, 1.99 and 2.15 Å and 3 Mo at 2.42, 2.51 and 2.84 Å. Of the host's atoms, these have drawn apart: Mo–S from 2.40 to 3.30 Å."}, {"method": "r²SCAN+rVV10, roughly, in the small cell", "above_the_lowest_eV": 0.33, "net_spin_μB": 2, "structure": "One Be lies 0.42 Å beyond the sheet's outer plane of atoms, in a hollow, with 3 S at 1.92 (×2) and 2.00 Å and 3 Mo at 2.63 and 2.71 (×2) Å."}], "run_times": ["r²SCAN+rVV10 single point in our DFT code (48 atoms): 16 s on 4 vCPUs (AMD EPYC).", "r²SCAN+rVV10 rough relaxations of the search, up to eight in turn, in our DFT code, 19 runs (49 atoms): 66 to 1,118 s each on 4 vCPUs (AMD EPYC 9755).", "relaxations with a learned potential, and not DFT (49 atoms): 9 s on one shared H100.", "r²SCAN+rVV10 single point in our DFT code, 6 runs (108 to 109 atoms): 25 to 115 s each on 16 vCPUs (AMD EPYC, AMD EPYC 9755).", "r²SCAN+rVV10 relaxation in our DFT code, 16 runs (109 atoms): 70 to 707 s each on 16 vCPUs (AMD EPYC 9755, Intel Xeon 6975P-C).", "HSE06 single point in our DFT code (108 atoms): 13 s on one H200.", "HSE06 relaxation in our DFT code, 15 runs (109 atoms): 12 to 31 s each on one H100.", "HSE06 search for a lower electronic state in our DFT code, 6 runs (109 atoms): 30 to 41 s each on one H100.", "r²SCAN+rVV10 search for a lower electronic state in our DFT code, 7 runs (109 atoms): 338 to 613 s each on 16 vCPUs (AMD EPYC 9755, Intel Xeon 6975P-C).", "screened hybrid single point in our DFT code (108 atoms): 22 s on one H200.", "screened hybrid single point with a search for a lower electronic state in our DFT code, 4 runs (109 atoms): 37 to 75 s each on one H100.", "rev-vdW-DF2 single point in our DFT code (108 atoms): 21 s on 16 vCPUs (AMD EPYC).", "rev-vdW-DF2 relaxation with a search for a lower electronic state in our DFT code, 4 runs (109 atoms): 69 to 318 s each on 16 vCPUs (AMD EPYC 9755).", "r²SCAN+rVV10 spin–orbit single point in our DFT code (108 atoms): 10 s on one H200.", "r²SCAN+rVV10 spin–orbit single point with a search for a lower electronic state in our DFT code, 4 runs (109 atoms): 16 to 33 s each on one H100."]}